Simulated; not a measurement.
{"formula": "LiHgGaF6", "space_group": "P-31c", "property": "band gap", "method": {"name": "HSE06, without phonons or spin–orbit coupling, but for the values that name the coupling", "program": "dft"}, "notes": ["The change that spin–orbit coupling makes to the gap is from HSE06 made self-consistent with it."], "values": {"band_gap_eV": 4.75, "gap_type": "direct", "valence_top_at": "Γ", "conduction_bottom_at": "Γ", "least_direct_gap_eV": 4.75, "band_gap_with_spin_orbit_eV": 4.63, "least_direct_gap_with_spin_orbit_eV": 4.63}, "structure": {"cell": {"a": 5.111, "c": 9.764}, "sites": [["Li", "2c", "1/3", "2/3", 0.25], ["Hg", "2b", 0, 0, 0], ["Ga", "2d", "2/3", "1/3", 0.25], ["F", "12i", 0.0156, 0.3712, 0.6416]], "relaxed_in": "r²SCAN", "starting_structure": "a calculated one from the Alexandria database"}, "ground_state": {"method": "r²SCAN", "program": "dft", "energy_above_hull_meV_per_atom": 0, "band_gap_eV": 3.34, "band_gap_with_spin_orbit_eV": 3.22, "magnetic_order": "none"}, "notes_on_the_results": {"on_the_method": {"known_error": "In our tests on ten ionic halides to which it gave 4 to 6 eV, HSE06 was 1.1 to 2.6 eV narrower than the measured band gap."}}, "run_times": {"this_property": ["HSE06 single point with band energies (18 atoms, 32 k-points, bands at 2 k-points): 27 s on 16 vCPUs (Intel Xeon).", "HSE06 single point (18 atoms, 32 k-points): 12 s on 16 vCPUs (Intel Xeon).", "HSE06+SOC single point (18 atoms, 32 k-points): 63 s on 16 vCPUs (Intel Xeon).", "Together these used 27 vCPU-minutes."]}}